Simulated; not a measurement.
{"formula": "Sc2Mg3Zr3", "space_group": "Amm2", "property": "orbital make-up of the electronic states", "method": {"name": "r²SCAN, with Löwdin's projections of the states", "program": "our DFT code", "known_error": "In our tests on 61 crystals, our DFT code and VASP agreed within 0.05 eV on a centre and 1 point on a share nine times in ten, but another choice of orbitals often changes a share by 10 to 60% of itself, and typically moves a centre by 0.1 eV, or by 0.3 for an early metal's d and 0.7 for a metal's p."}, "notes": ["Our DFT code projects the states on free atoms' orbitals, made orthogonal by Löwdin's method, and our own script averages over energy, so counts and shares are approximate.", "A shell's centre is the mean energy of the middle 80% of its filled states, over all its element's atoms, and its marks are the means around their 10% and 90% points. Its count includes its share of the bonds, so a formally empty shell has one too.", "Energies are from the Fermi level, and states are counted down to −17 eV. A shell may have gaps between its marks, so its centre is a mean and needn't be a level. Weight in a distant band can pull a mark far out, and the centre too.", "Densities of states are of both spins, and are converged to about 5%, except beside narrow peaks and in dips. Those at the Fermi level are averaged over about 0.1 eV, so beside a steep edge they take in its tail.", "The rest of the states lies in shells that aren't named, such as most elements' outer s, or in no orbital, as between the atoms. Most metals' empty p shells aren't projected on, so their neighbours' counts and shares take in part of that weight.", "The d shell of Sc is wide enough to take in part of the neighbours' states, so its weight in the filled states and at the Fermi level can be too high."], "caution": "The crystal's structure or ground state is in some doubt; see the notes after the results.", "structure": {"cell": {"a": 5.066, "b": 6.291, "c": 11.618}, "sites": [["Sc", "2a", 0, 0, 0], ["Sc", "2b", 0.5, 0, 0.3405], ["Mg", "2a", 0, 0, 0.5031], ["Mg", "4e", 0.5, 0.2426, 0.0967], ["Zr", "2b", 0.5, 0, 0.8362], ["Zr", "4d", 0, 0.2404, 0.7592]], "relaxed_in": "r²SCAN", "starting_structure": "a calculated one from the Open Quantum Materials Database"}, "values": {"filled_shells": {"Sc 3d": {"electrons_per_atom": 1.9, "centre_eV": -1.04, "lower_mark_eV": -2.5, "upper_mark_eV": -0.2}, "Zr 4d": {"electrons_per_atom": 3.4, "centre_eV": -1.14, "lower_mark_eV": -2.5, "upper_mark_eV": -0.3}}, "states_at_the_fermi_level_per_eV_per_atom": 0.7, "mean_states_per_eV_per_atom_in_ranges_from_the_fermi_level": {"−1.5 to 0 eV": 1.0, "−0.3 to 0 eV": 1.05, "0 to 0.3 eV": 0.75, "0 to 1.5 eV": 1.04}, "shares_at_the_fermi_level_percent": {"Zr 4d": 49, "Sc 3d": 26, "the rest": 25}, "states_at_the_fermi_level_per_eV_per_atom_of_its_element": {"Sc 3d": 0.74, "Zr 4d": 0.91}}, "ground_state": {"method": "r²SCAN", "program": "our DFT code", "energy_above_hull_meV_per_atom": 113, "magnetic_order": "antiferromagnetic", "kind_of_order_is_decided_in_this_method": false}, "notes_on_the_results": {"notes": ["Within 1.5 eV of the Fermi level the density of states, per eV and atom and averaged over about 0.1 eV, is highest (1.45) at +1.45 eV. Within 1.5 eV of the Fermi level it is lowest (0.48) at −1.00 eV.", "The remaining notes are on the crystal's structure and ground state.", "The magnetic order is undecided, since the lowest states are too close to rank with confidence. Only some starts reach its moments, and DFT often gives such a metal moments that the real one lacks, so this one's may not be real."]}, "run_times": {"this_property": ["Our DFT code, r²SCAN single point with density of states (16 atoms, 150 k-points, 972-point k-mesh for the density of states, spin-polarised): 3.2 min on 16 vCPUs (AMD EPYC)."]}}